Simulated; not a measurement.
{"formula": "Li2ZnCl4", "space_group": "Pnma", "property": "effective masses", "method": {"name": "r²SCAN without spin–orbit coupling or phonons, as the bare bands' conductivity masses, averaged over each edge's carriers at 300 K", "program": "The DFT code and BoltzTraP2 26.3.1", "known_error": "We have no test on bands as narrow as its holes', whose masses depend strongly on the functional, and whose real carriers often hop as small polarons, while in our tests the electrons' masses of 12 semiconductors were 8% off HSE06's."}, "notes": ["A carrier's mass is the harmonic mean over directions.", "The distance to the next band is the least at one k-point, among the states within 0.1 eV of the edge.", "The remaining notes are on the crystal's structure and ground state.", "The gap of a halide in r²SCAN is typically 25 to 35% too narrow, by our tests."], "structure": {"cell": {"a": 12.722, "b": 7.383, "c": 6.082}, "sites": [["Li", "4a", 0, 0, 0], ["Li", "4c", 0.2311, 0.25, 0.4943], ["Zn", "4c", 0.4113, 0.25, 0.9166], ["Cl", "4c", 0.074, 0.25, 0.7462], ["Cl", "4c", 0.411, 0.25, 0.2837], ["Cl", "8d", 0.1657, 0.5071, 0.2509]], "relaxed_in": "r²SCAN", "starting_structure": "a measured one from the Crystallography Open Database"}, "values": {"electron_mass_mₑ": 0.58, "electron_masses_by_direction_mₑ": {"along b": 0.52, "along c": 0.6, "along a": 0.65}, "electron_density_of_states_mass_mₑ": 0.57, "effective_density_of_conduction_states_at_300_K_per_cm3": 1.1e+19, "conduction_bottom_at": "Γ", "distance_to_the_next_conduction_band_eV": 0.48, "hole_mass_mₑ": 3.1, "hole_masses_by_direction_mₑ": {"along a": 2.3, "along b": 3.0, "along c": 4.7}, "hole_density_of_states_mass_mₑ": 4.1, "effective_density_of_valence_states_at_300_K_per_cm3": 2.1e+20, "valence_top_at": "Γ", "distance_to_the_next_valence_band_eV": 0.0}, "ground_state": {"method": "r²SCAN", "program": "dft", "energy_above_hull_meV_per_atom": 0, "magnetic_order": "none"}, "run_times": {"this_property": ["r²SCAN single point with band energies, 6 runs (28 atoms, 18 k-points): from 11 s (bands at 28 k-points) to 48 s (bands at 320 k-points) on 16 vCPUs (AMD EPYC), summing to 2.9 min.", "r²SCAN single point with band energies (28 atoms, 18 k-points, bands at 1 k-point): 10 s on 4 vCPUs (AMD EPYC).", "BoltzTraP2, band interpolation and Boltzmann transport (28 atoms, 14 bands, 469 irreducible k-points): 13 s on 4 vCPUs (AMD EPYC).", "Together these used 48 vCPU-minutes."]}}